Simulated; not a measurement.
{"formula": "Ba(AsF6)(BF4)", "space_group": "Pnma", "property": "surface energy and band edges", "of": {"face": "(1 0 0)", "termination": "3 F, with F at 0.88 Å, As at 0.99 Å and 3 F at 2.01 Å beneath it as cut"}, "method": {"name": "r²SCAN on a slab, with HSE06 for the band edges that are marked so", "program": "dft", "known_error": "In our tests on ten faces, ionisation energies were on average 0.4 eV off in HSE06 and 0.8 in r²SCAN, and up to 1.1 and 1.7 too low (MgO), and seven faces' affinities 0.3 and 0.4 eV off on average, and up to 0.9 and 1.2; the surface energy is untested."}, "notes": ["The band edges are the crystal's own, and leave out the face's states in the gap.", "The cut isn't flat, but goes round some atoms.", "The cut breaks 7.9 Ba–F (2.63 to 2.78 Å) bonds per nm², for the two new faces together.", "The slab is bare and stoichiometric. A learned potential (PET-OMat) chose its cut and starting positions, from which r²SCAN relaxed it, with its middle held. A reconstruction may have been missed.", "The remaining notes are on the crystal's structure and ground state.", "The gap of a halide in r²SCAN is typically 25 to 35% too narrow, by our tests."], "caution": "Some of these results are doubtful; see the notes after them.", "structure": {"cell": {"a": 10.519, "b": 6.346, "c": 11.949}, "sites": [["Ba", "4c", 0.2372, 0.25, 0.1105], ["B", "4c", 0.3602, 0.25, 0.4281], ["As", "4c", 0.4818, 0.25, 0.8009], ["F", "4c", 0.0773, 0.25, 0.815], ["F", "4c", 0.3245, 0.25, 0.3153], ["F", "4c", 0.3864, 0.25, 0.9202], ["F", "4c", 0.4927, 0.25, 0.4353], ["F", "8d", 0.0757, 0.0552, 0.6368], ["F", "8d", 0.115, 0.5555, 0.2427], ["F", "8d", 0.1888, 0.571, 0.9807]], "relaxed_in": "r²SCAN", "starting_structure": "a calculated one from the Materials Project", "slab": {"atoms": 104, "thickness_A": 21.0, "surface_cell": {"a": 6.35, "b": 11.95, "gamma": 90.0}}}, "values": {"surface_energy_J_per_m2": 0.27, "ionisation_energy_eV": 11.08, "electron_affinity_eV": 4.51, "ionisation_energy_hse06_eV": 12.27, "electron_affinity_hse06_eV": 4.12, "gap_at_face_eV": 5.78, "filled_surface_states_above_valence_top_eV": 0.8, "tensile_surface_stress_averaged_over_directions_N_per_m": 0.4, "outer_atoms_move_out_from_slab_middle_A": {"F": {"least": -0.42, "greatest": -0.19}}}, "ground_state": {"method": "r²SCAN", "program": "dft", "energy_above_hull_meV_per_atom": 0, "magnetic_order": "none"}, "notes_on_the_results": {"notes": ["The gap is wider than any in our tests, so the band edges may be off by more than in those."]}, "run_times": {"this_property": ["The learned potential PET-OMat, first guess at the structure, which DFT may not use (52 atoms): 12 s on 4 vCPUs (Intel Xeon).", "The learned potential PET-OMat, screening and relaxations of candidate slabs, 4 runs: from 5.7 min (at most 128 atoms, 1 face) to 16 min (at most 200 atoms, 5 faces) on 16 vCPUs, summing to 42 min.", "r²SCAN relaxation in a fixed cell (52 atoms, 6 k-points, cell with vacuum, 12 steps): 37 s on 16 vCPUs (AMD EPYC).", "r²SCAN single point, 3 runs (52 atoms): from 34 s (24 k-points) to 74 s (8 k-points, cell with vacuum) on 4 vCPUs, summing to 2.6 min.", "r²SCAN relaxation in a fixed cell, 5 runs (6 k-points, cell with vacuum): from 59 s (104 atoms, 8 steps) to 2.5 min (156 atoms, 8 steps) on 16 vCPUs (AMD EPYC), summing to 7.0 min.", "r²SCAN single point, 7 runs: from 12 s (52 atoms, 24 k-points) to 2.2 min (156 atoms, 8 k-points, cell with vacuum) on 16 vCPUs (AMD EPYC), summing to 5.6 min.", "r²SCAN single point (52 atoms, 4 k-points, cell with vacuum): 37 s on 4 vCPUs (AMD EPYC).", "r²SCAN single point with band energies, 3 runs (8 k-points, bands at 14 k-points, cell with vacuum): from 56 s (104 atoms) to 3.7 min (156 atoms) on 16 vCPUs (AMD EPYC), summing to 6.6 min.", "r²SCAN single point with band energies, 2 runs (52 atoms, bands at 1 k-point): 26 s (8 k-points) and 34 s (12 k-points) on 4 vCPUs (AMD EPYC).", "HSE06 single point (52 atoms, 12 k-points): 21 s on 32 vCPUs (AMD EPYC).", "HSE06 single point, 2 runs (52 atoms, 4 k-points, cell with vacuum): 61 to 64 s each on 16 vCPUs (AMD EPYC).", "Together these used 17 vCPU-hours.", "These runs were for 3 cuts of its faces together."]}}